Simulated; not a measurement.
{"formula": "Au12Ge", "space_group": "Im-3", "property": "electric field gradients and quadrupole couplings", "method": {"name": "r²SCAN", "program": "dft", "known_error": "These runs use's own PAW data, which differ from the ground state's."}, "notes": ["The gradients are for atoms at rest. Vzz is the tensor's principal value of largest size. A coupling is the size of eQVzz/h, for the isotope's tabulated quadrupole moment Q (Stone, IAEA, INDC(NDS)-0833, 2021).", "Spin–orbit coupling is left out, which can move the gradients at and beside Au. In our tests it moved some heavy elements' by next to nothing, and Bi's in Bi₂Se₃ by over half."], "values": {"sites": {"Au": {"Vzz_1e21_V_per_m2": 5.99, "asymmetry": 0.18, "Vzz_axis": "towards a neighbouring Ge", "isotope": "197Au", "quadrupole_coupling_size_MHz": 79.2, "highest_NQR_line_MHz": 39.8}, "Ge": {"Vzz_1e21_V_per_m2": 0.0}}}, "structure": {"cell": {"a": 7.749}, "sites": [["Au", "24g", 0, 0.1839, 0.3134], ["Ge", "2a", 0, 0, 0]], "relaxed_in": "r²SCAN", "starting_structure": "a calculated one from the Alexandria database"}, "ground_state": {"method": "r²SCAN", "program": "dft", "energy_above_hull_meV_per_atom": 81, "magnetic_order": "none"}, "notes_on_the_results": {"notes": ["By Löwdin's projections in the DFT code, Au's d orbitals hold 9.75 electrons, and dxy + dx²−y² − (dxz + dyz)/2 − dz² is +0.03, with z along the axis of Vzz. These counts move charge from anions to cations, so they compare only between sites with like neighbours, and to about 0.03 electron. A positive imbalance makes Vzz more positive, but uneven p orbitals, which aren't counted, often outweigh it.", "The gradient at Au is less sure than the known error says. Those of linear gold(I) were 11 to 38% too small, and those of square-planar gold(III) up to 1.9 mm/s off, most of all where the measured one is near zero."]}, "run_times": {"this_property": ["r²SCAN single point with electric field gradients (13 atoms, 864 k-points): 90 s on 4 vCPUs (Intel Xeon).", "r²SCAN single point with electric field gradients on a coarser k-mesh as a check (13 atoms, 8×8×8 k-mesh): 46 s on 4 vCPUs (Intel Xeon).", "r²SCAN single point (13 atoms, 8×8×8 k-mesh): 60 s on 4 vCPUs (Intel Xeon).", "Together these used 13 vCPU-minutes."]}}